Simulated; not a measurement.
{"formula": "Cu2HgSnSeS3", "space_group": "Cm", "property": "point defect", "of": {"defect": "Co on Sn's site"}, "method": {"name": "r²SCAN supercell at one k-point, searched from several starting structures in PBEsol, corrected for its size, and set against HSE06's band edges", "program": "VASP 6.6.1, with our DFT code for the band edges and the permittivity, and pydefect 0.10.1 for the correction", "known_error": "Twenty-nine levels of Ti to Cu, nearly all in tetrahedral semiconductors, were 0.2 eV from measured ones on average, but both in gaps of over 3.5 eV were 0.8 too high; formation energies were 0.5 eV off for Schottky and Frenkel pairs, nearly all in halides, and a like calculation of neutral oxygen vacancies was 0.8 eV off; those tests had no host whose gap r²SCAN closes."}, "notes": ["Charges from +1 to −3 were calculated, in a supercell of 48 atoms whose images lie 10.5 Å apart. There, at one mean-value k-point, away from Γ, VASP relaxed 25 defect structures with PBEsol, and then, with r²SCAN, the best at each charge that the defect held. A relaxation stops, often at its first step in the second functional, once it is predicted to gain under 4 meV more in the first or 8 meV in the second, and that gain is counted. One that runs out of steps may have up to 50 meV left. The size correction (after Kumagai and Oba) uses a static permittivity of 14.2 to 17.0 by axis, from our DFT code's perturbation theory with r²SCAN. That functional gives this crystal next to no gap, so the permittivity is a rough one, from a coarse k-mesh that avoids the points of high symmetry.", "Where Co has a partly filled d or f shell, its levels are less sure, since r²SCAN misplaces such a shell.", "The remaining notes are on the crystal's structure and ground state.", "r²SCAN puts Cu's and Ag's filled d levels too high, so such a compound's gap is typically 0.6 to 1.1 eV too narrow, and can close."], "caution": "Some of these results are doubtful; see the notes after them.", "values": {"host_band_gap_eV": 0.62, "stable_charges": [1, -1], "transition_levels": [{"charges": "+1/-1", "above_valence_band_eV": 0.37, "below_conduction_band_eV": 0.25}], "formation_energy_with_fermi_level_at_valence_band_top_eV": {"+1": 0.68, "-1": 1.42, "-2": 2.16}, "formation_energy_with_fermi_level_in_mid_gap_eV": 0.99, "growth_for_these_energies": {"favours_the_defect": "most", "chemical_potentials_from_elements_at_0_K_eV": {"Co": -0.51, "Sn": -0.39}, "in_equilibrium_with": ["the phases into which the crystal would decompose, in its place", "elemental Hg", "solid HgSe from the Materials Project", "solid SnS from the Materials Project", "solid Cu₃SnS₄ from Alexandria", "solid SnSe from the Materials Project", "solid CuCo₂S₄ from the Materials Project"]}, "unpaired_electrons": {"+1": 0, "-1": 4}}, "structure": {"cell": {"a": 7.993, "b": 7.996, "c": 6.811, "beta": 125.59}, "sites": [["Cu", "4b", 0, 0.2354, 0], ["Hg", "2a", 0.4927, 0, 0.4815], ["Sn", "2a", 0.9855, 0, 0.4834], ["Se", "2a", 0.3779, 0, 0.7762], ["S", "2a", 0.8892, 0, 0.7654], ["S", "4b", 0.351, 0.2607, 0.2053]], "relaxed_in": "r²SCAN", "starting_structure": "a calculated one from the Open Quantum Materials Database"}, "ground_state": {"method": "r²SCAN", "program": "our DFT code", "energy_above_hull_meV_per_atom": 26, "magnetic_order": "none"}, "notes_on_the_results": {"notes": ["Aligned by the mean electrostatic potential, HSE06's valence-band top lies 0.58 eV below r²SCAN's, and its conduction-band bottom 0.01 eV above r²SCAN's, whose gap is 0.04 eV with the supercell's settings. Since its bands meet or nearly do, r²SCAN's edges needn't be the same states as HSE06's, so whatever rests on them is rough. Spin–orbit coupling is left out, and may narrow that gap by up to a few tenths of an eV. Unless it is said below, a deep level stays put while those edges move, so its depth changes by that edge's shift.", "The level (+1/−1) takes more than one electron at once (negative U), and there the charge 0 lies 0.24 eV higher by a hydrogen-like estimate.", "At a charge of −1, with four unpaired electrons and 67% of the atoms' spin on one Co, it has 3 S at 2.26 Å and 1 Se at 2.39 Å, where Sn had 3 S at 2.45 Å and 1 Se at 2.56 Å. At a charge of +1, it has 3 S at 2.16 Å and 1 Se at 2.29 Å, where Sn had 3 S at 2.45 Å and 1 Se at 2.56 Å.", "These energies put the crystal 26 meV per atom above its competing phases of other formulas, which is within the functional's error, so it is taken as level with them, which narrows the chemical potentials' range or fixes them.", "With the Fermi level at the valence-band top, the formation energy is 5.12 eV at a charge of −3. By these runs that charge is never stable, and in a larger cell the defect may not keep it.", "The level (+1/−1) lies inside r²SCAN's own valence band, and would leave the gap if it moved with that edge to HSE06's. Only the nearest neighbours are listed, so longer bonds may be left out."]}, "run_times": {"this_property": ["Our DFT code, r²SCAN single point (8 atoms, 60 k-points): 6 s on 4 vCPUs (AMD EPYC).", "Our DFT code, HSE06 single point with band energies, 2 runs (8 atoms, 80 k-points): 1.7 min (bands at 5 k-points) and 2.6 min (bands at 2 k-points) on 16 vCPUs (Intel Xeon).", "Our DFT code, HSE06 single point (8 atoms, 80 k-points): 80 s on 16 vCPUs (Intel Xeon).", "Our DFT code, r²SCAN single point with band energies (8 atoms, 5×5×5 k-mesh, bands at 4 k-points): 12 s on 4 vCPUs (AMD EPYC).", "Our DFT code, r²SCAN DFPT permittivity and Born charges with their ground state (8 atoms, 48 k-points): 3.1 min on 16 vCPUs (Intel Xeon).", "Our DFT code, r²SCAN DFPT Γ-point phonons with their ground state (8 atoms, 48 k-points): 11 min on 16 vCPUs (Intel Xeon).", "pydefect, finite-size charge corrections, 27 runs: 2 to 4 s each on 4 vCPUs (AMD EPYC), summing to 59 s.", "Its runs, timed or not, include those on the perfect crystal, and any on an element, but not those behind its hull of competing phases."]}}